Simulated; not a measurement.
{"formula": "Ca2HfIr4Ge3", "space_group": "P-4m2", "property": "relaxed structure and formation energy", "method": {"name": "r²SCAN", "program": "our DFT code", "known_error": "On alloys and other crystals with few anions or none in our tests, it missed measured formation enthalpies by 0.05 eV per atom and volumes by 1.5% on average. Its competing phases and elements may have used any of our builds. Put on one zero, their energies agreed within 0.13 meV per atom in nine of ten, but about one magnetic run in fifty ended in another state."}, "notes": ["A learned potential took the relaxation's first steps, and DFT finished it. No distortion of lower symmetry was looked for, except any that an order of spins or orbitals brings, so the crystal may be unstable against one.", "The values with spin–orbit coupling rest on a further run, with no atom moved. All the others leave it out. In our tests on six compounds, our DFT code and VASP differed by 0.01 eV per atom on average in the coupling's effect on the formation energy.", "The hull is built from a list of measured and predicted phases of these elements, in the same method. Most of those were relaxed by a learned potential and then loosely by DFT, which in a few left the potential's cell as it was.", "In our tests the cohesive energies of 22 transition metals missed by 0.4 eV per atom on average, and a compound carries its elements' errors in proportion.", "The states at the Fermi level are averaged over about 0.1 eV.", "A label such as Ir1 counts that element's sites, in the structure's order.", "The formation energy is relative to fcc Ca, hcp Hf, fcc Ir and diamond Ge.", "Our list of phases has no other structure of this formula, so none was compared."], "values": {"formation_energy_eV_per_atom": -0.784, "energy_above_hull_meV_per_atom": 22, "cohesive_energy_eV_per_atom": 5.85, "band_gap_eV": 0.0, "states_at_fermi_level_per_eV_per_atom": 0.43, "unenhanced_sommerfeld_coefficient_mJ_per_K2_per_mol_of_atoms": 1.0, "density_g_per_cm3": 11.07, "volume_Å3_per_atom": 18.68, "magnetic_order": "none", "formation_energy_with_spin_orbit_eV_per_atom": -0.767, "band_gap_with_spin_orbit_eV": 0.0, "states_at_fermi_level_with_spin_orbit_per_eV_per_atom": 0.43, "dimensions_of_bonding": 3, "is_polar": false, "nearest_neighbours_Å": {"Ir–Ge": 2.47, "Hf–Ir": 2.6, "Ca–Ge": 3.16}, "neighbours": {"Ca": "6 Ge (4 at 3.16 and 2 at 3.58 Å), 8 Ir (4 at 3.23 and 4 at 3.26 Å) and 2 Hf at 3.58 Å [1 more Ge at 3.86 Å]", "Hf": "4 Ir at 2.60 Å, 4 Ge at 2.93 Å and 4 Ca at 3.58 Å [distorted cuboctahedron]", "Ir1 and Ir2": "4 Ge at 2.47 Å, 4 Ir at 2.93 Å and 4 Ca at 3.26 Å", "Ir3": "3 Ge (1 at 2.50 and 2 at 2.60 Å), 2 Hf at 2.60 Å and 4 Ca at 3.23 Å", "Ge1": "4 Ir at 2.60 Å, 4 Hf at 2.93 Å and 4 Ca at 3.58 Å [distorted cuboctahedron]", "Ge2": "5 Ir (4 at 2.47 and 1 at 2.50 Å) and 4 Ca at 3.16 Å"}, "shortest_distances_of_other_pairs_Å": {"Ge–Ge": 3.98}, "lowest_mixture_of_other_formulas": [{"formula": "Ca3Ir4Ge4", "space_group": "I-43m", "share_of_atoms": 0.55, "formation_energy_eV_per_atom": -0.747, "structure_is_from": "the Materials Project"}, {"formula": "CaIr2Ge2", "space_group": "I4/mmm", "share_of_atoms": 0.25, "formation_energy_eV_per_atom": -0.736, "structure_is_from": "the Materials Project"}, {"formula": "HfIr", "space_group": "Cmcm", "share_of_atoms": 0.2, "formation_energy_eV_per_atom": -1.053, "structure_is_by_analogy": true}], "energy_above_that_mixture_meV_per_atom": 22}, "structure": {"cell": {"a": 4.149, "c": 10.852}, "sites": [["Ca", "2g", 0, 0.5, 0.2686], ["Hf", "1a", 0, 0, 0], ["Ir", "1c", 0.5, 0.5, 0.5], ["Ir", "1d", 0, 0, 0.5], ["Ir", "2g", 0, 0.5, 0.855], ["Ge", "1b", 0.5, 0.5, 0], ["Ge", "2g", 0, 0.5, 0.6242]], "relaxed_in": "r²SCAN", "before_relaxation": {"source": "a calculated one from the Alexandria database", "space_group": "P-4m2", "cell": {"a": 4.179, "c": 10.943}, "sites": [["Ca", "2g", 0, 0.5, 0.2676], ["Hf", "1a", 0, 0, 0], ["Ir", "1c", 0.5, 0.5, 0.5], ["Ir", "1d", 0, 0, 0.5], ["Ir", "2g", 0, 0.5, 0.8549], ["Ge", "1b", 0.5, 0.5, 0], ["Ge", "2g", 0, 0.5, 0.625]]}}, "notes_on_the_results": {"notes": ["No lower state came from starting with parallel or opposed spins."]}, "run_times": {"relaxation_and_ground_state": ["The learned potential PET-MAD, first guess at the structure, which DFT may not use (10 atoms): 16 s on 4 vCPUs (AMD EPYC).", "Our DFT code, r²SCAN single point, 8 runs (10 atoms): from 14 s (196 k-points, light settings) to 38 s (196 k-points, spin-polarised, light settings) on 4 vCPUs (AMD EPYC), summing to 3.1 min.", "Our DFT code, r²SCAN single point, 4 runs (20 atoms, spin-polarised, light settings): from 21 s (98 k-points) to 33 s (108 k-points) on 16 vCPUs (AMD EPYC), summing to 1.9 min.", "Our DFT code, r²SCAN relaxation (10 atoms, 196 k-points, 5 steps): 28 s on 4 vCPUs (AMD EPYC).", "Our DFT code, r²SCAN single point with band energies (10 atoms, 256 k-points, bands at 126 k-points): 18 s on 16 vCPUs (AMD EPYC).", "Our DFT code, r²SCAN single point with density of states (10 atoms, 147 k-points, 1,176-point k-mesh for the density of states): 32 s on 4 vCPUs (AMD EPYC).", "Our DFT code, r²SCAN+SOC single point with density of states (10 atoms, 147 k-points, 1,176-point k-mesh for the density of states): 44 s on 16 vCPUs (AMD EPYC).", "Together these used 64 vCPU-minutes."]}}